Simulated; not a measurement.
{"formula": "Rb3NaNp3S8", "space_group": "R-3m", "property": "magnetic ordering temperature, exchange couplings and magnons", "method": {"name": "r²SCAN linear response, with a classical Monte Carlo", "program": "The DFT code and UppASD 6.0.2", "known_error": "Our tests had too few crystals with such spins to give its error."}, "notes": ["These values belong to the calculated collinear order, which may well not be the real one, and another order would have others.", "The spins are turned slightly, with all the electrons free to relax, and the energy is mapped on E = −Σ J e·e over pairs of unit vectors, so a positive J favours parallel spins.", "The response is on a k-mesh of 24 points, with 312 empty bands and a smearing of 0.05 eV.", "The Curie–Weiss temperature is much rougher than an ordering temperature, and can have the wrong sign where couplings compete.", "With the same couplings, quantum spins S would have mean-field and Curie–Weiss temperatures (S + 1)/S times as large as these classical ones.", "The remaining notes are on the crystal's structure and ground state.", "A partly filled 5f shell has several states in r²SCAN, and a calculation can end in one that is up to 0.1 eV per atom above the lowest, with another gap and another ranking of the magnetic orders.", "The ground state's moments on neptunium are the spins alone, without the orbital moments that spin–orbit coupling brings. The real moments on neptunium, and their order, may be quite different, or they may vanish.", "r²SCAN puts the filled 5f levels of neptunium too high and the empty ones too low, so the real gap may be much wider than r²SCAN's.", "With spin–orbit coupling a gap in r²SCAN+rVV10 is usually too narrow, so it needn't be nearer the real one than the gap without.", "r²SCAN+rVV10 can choose the wrong magnetic order, or give one to a crystal that really has none."], "caution": "Some of these results are doubtful; see the notes after them.", "structure": {"cell": {"a": 8.116, "c": 22.726}, "sites": [["Rb", "9d", 0.5, 0, 0.5], ["Na", "3a", 0, 0, 0], ["Np", "9e", 0.5, 0, 0], ["S", "6c", 0, 0, 0.2677], ["S", "18h", 0.1559, 0.8441, 0.6038]], "relaxed_in": "r²SCAN+rVV10", "starting_structure": "a calculated one from the Alexandria database"}, "values": {"neel_temperature_K": null}, "ground_state": {"method": "r²SCAN+rVV10", "program": "dft", "energy_above_hull_meV_per_atom": 52, "magnetic_order": "antiferromagnetic"}, "notes_on_the_results": {"notes": ["Because of the f moments of Np, none of the figures below is given as a value.", "In this calculation it is an insulator. Its spins are Np 2.96 μB, with what they induce around them. Spin–orbit coupling is left out, and the functional describes the f moments of Np badly, so what follows may be far from the truth.", "The chief couplings in meV, each with the first atom's number of such neighbours and how their spins lie: Np–Np +10.1 (2.67 at 4.06 Å, half opposed), +5.8 (1.33 at 4.06 Å, opposed), +0.12 (2.67 at 7.03 Å, half opposed), +0.01 (1.33 at 7.03 Å, parallel), −0.22 to +0.27 (6 at 8.12 Å, 67% opposed).", "All of one atom's couplings add up to: Np −7.67 meV. In such a sum each counts as positive where it favours this order. The model fades them out between 7 and 14 Å, and each sum is of the faded ones, though the chief couplings are given whole. Pairs that the crystal's symmetry relates have different couplings in this order, which no Heisenberg model on a rigid lattice would give. The couplings are therefore averaged, and then add up to: Np −11.4 meV. In the model, parallel spins lie 23 meV per spin below this order, with the structure held.", "Cooled in UppASD, the model ends in another collinear order, 23 meV per spin below this order. In that state the Np–Np pairs at 4.06 Å that are opposed in this order have a mean cosine of +1.00, and the Np–Np pairs at 8.12 Å that are opposed in this order have a mean cosine of +1.00. That is for the averaged couplings. With those that were calculated, a small turn lowers this order's energy markedly, so a canted state or another order may lie lower.", "In a classical Monte Carlo (UppASD) the cooled state orders at 50 K, against 135 K in mean field. That state isn't the collinear order that was calculated. Couplings from small turns may not hold so far from the calculated order, so they suggest only that turning some spins would lower it. In one direction its order has next to no stiffness, since its layers or chains are hardly coupled or since couplings cancel, and a lone layer or chain of such spins never quite orders. So the Monte Carlo's figure is only an estimate: the temperature at which the order spreads across the finite sample that was simulated, or across one of its layers. Whether and where the real crystal orders would depend on its anisotropy and on quantum fluctuations, which are left out. The Curie–Weiss temperature is +135 K for these classical spins."]}, "run_times": {"this_property": ["r²SCAN single point (30 atoms, 18 k-points, spin-polarised, light settings): 7.0 min on 16 vCPUs (Intel Xeon).", "r²SCAN single point with exchange couplings (30 atoms, 24 k-points, spin-polarised): 24 min on 32 vCPUs (Intel Xeon).", "UppASD, classical Heisenberg Monte Carlo temperature scan with the model's ground state (6 spins and 210 couplings per cell, supercells of some thousands of spins): 1.7 min on 16 vCPUs (AMD EPYC).", "Together these used 15 vCPU-hours."]}}